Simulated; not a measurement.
{"formula": "Sr3MgTa2O9", "space_group": "P-3m1", "property": "infrared spectrum", "method": {"name": "r²SCAN, from the harmonic vibrations at Γ and the Born charges", "program": "dft", "known_error": "In our tests of r²SCAN on 200 measured infrared and Raman lines of 41 crystals, half of the frequencies were within 1.6% and nine in ten within 7%, soft ones worst, but no intensity was compared with a measurement."}, "notes": ["By symmetry, the optical modes are 4A1g + 5Eg, seen in Raman spectra alone; 7A2u + 9Eu, seen in infrared spectra alone; and 2A1u + A2g, seen in neither.", "The lines are at their harmonic, transverse frequencies, and a negative one is imaginary. Stability away from Γ wasn't calculated. Intensities are areas, averaged over directions and for a mole of the formula as it's written. A relative one has the largest as 100, and is null where symmetry forbids the line. Brackets give the direction of the field that is absorbed. Only the main shares of the kinetic energy are given. A line with no motion named may still stretch bonds.", "The values leave out spin–orbit coupling.", "The remaining notes are on the crystal's structure and ground state.", "A real form can lie above another if it is made at high pressure or temperature. DFT can also misrank two forms, as r²SCAN puts rutile above anatase, and hcp Co above bcc.", "In a wide-gap oxide of Ti, V, Nb, Ta, Mo or W, the gap in r²SCAN is typically 0 to 15% below the measured edge of absorption, by our tests."], "caution": "Some of these results are doubtful; see the notes after them.", "structure": {"cell": {"a": 5.656, "c": 6.954}, "sites": [["Sr", "1a", 0, 0, 0], ["Sr", "2d", "1/3", "2/3", 0.3376], ["Mg", "1b", 0, 0, 0.5], ["Ta", "2d", "1/3", "2/3", 0.8209], ["O", "3e", 0.5, 0, 0], ["O", "6i", 0.1692, 0.8308, 0.672]], "relaxed_in": "r²SCAN", "starting_structure": "a calculated one from the Materials Project"}, "values": {"infrared_active_lines": 16, "strongest_line_cm-1": 233, "its_intensity_km_per_mol": 2961, "total_intensity_km_per_mol": 15479, "highest_polar_longitudinal_frequency_cm-1": 880, "lines": [{"frequency_cm-1": -23, "symmetry": "A1u", "relative_intensity": null, "raman_active": false, "kinetic_energy": "O 100%"}, {"frequency_cm-1": 35, "symmetry": "A2g", "relative_intensity": null, "raman_active": false, "kinetic_energy": "O 100%"}, {"frequency_cm-1": 43, "symmetry": "Eu (⊥ c)", "relative_intensity": 0, "raman_active": false, "kinetic_energy": "O 98%"}, {"frequency_cm-1": 80, "symmetry": "Eg", "relative_intensity": null, "raman_active": true, "kinetic_energy": "O 61%, Ta 29%"}, {"frequency_cm-1": 91, "symmetry": "A2u (∥ c)", "relative_intensity": 1, "raman_active": false, "kinetic_energy": "Sr 86%"}, {"frequency_cm-1": 93, "symmetry": "Eu (⊥ c)", "relative_intensity": 50, "raman_active": false, "kinetic_energy": "Sr 67%, O 21%"}, {"frequency_cm-1": 97, "symmetry": "Eg", "relative_intensity": null, "raman_active": true, "kinetic_energy": "Sr 84%, O 16%"}, {"frequency_cm-1": 100, "symmetry": "A1g", "relative_intensity": null, "raman_active": true, "kinetic_energy": "Sr 88%"}, {"frequency_cm-1": 102, "symmetry": "A2u (∥ c)", "relative_intensity": 28, "raman_active": false, "kinetic_energy": "Sr 71%, O 23%"}, {"frequency_cm-1": 110, "symmetry": "Eu (⊥ c)", "relative_intensity": 20, "raman_active": false, "kinetic_energy": "Sr 91%"}, {"frequency_cm-1": 206, "symmetry": "Eu (⊥ c)", "relative_intensity": 49, "raman_active": false, "kinetic_energy": "O 85%"}, {"frequency_cm-1": 213, "symmetry": "A1u", "relative_intensity": null, "raman_active": false, "kinetic_energy": "O 100%"}, {"frequency_cm-1": 221, "symmetry": "A1g", "relative_intensity": null, "raman_active": true, "kinetic_energy": "Ta 80%"}, {"frequency_cm-1": 233, "symmetry": "Eu (⊥ c)", "relative_intensity": 100, "raman_active": false, "kinetic_energy": "O 72%, Ta 24%"}, {"frequency_cm-1": 241, "symmetry": "Eg", "relative_intensity": null, "raman_active": true, "kinetic_energy": "Ta 65%, O 33%"}, {"frequency_cm-1": 267, "symmetry": "A2u (∥ c)", "relative_intensity": 62, "raman_active": false, "kinetic_energy": "O 61%, Ta 32%"}, {"frequency_cm-1": 361, "symmetry": "A2u (∥ c)", "relative_intensity": 8, "raman_active": false, "kinetic_energy": "Mg 77%, O 20%", "motion": "stretches Mg–O"}, {"frequency_cm-1": 369, "symmetry": "Eu (⊥ c)", "relative_intensity": 15, "raman_active": false, "kinetic_energy": "Mg 85%", "motion": "stretches Mg–O"}, {"frequency_cm-1": 383, "symmetry": "Eg", "relative_intensity": null, "raman_active": true, "kinetic_energy": "O 95%"}, {"frequency_cm-1": 412, "symmetry": "Eu (⊥ c)", "relative_intensity": 2, "raman_active": false, "kinetic_energy": "O 89%"}, {"frequency_cm-1": 428, "symmetry": "A1g", "relative_intensity": null, "raman_active": true, "kinetic_energy": "O 92%"}, {"frequency_cm-1": 442, "symmetry": "A2u (∥ c)", "relative_intensity": 4, "raman_active": false, "kinetic_energy": "O 81%, Mg 17%"}, {"frequency_cm-1": 585, "symmetry": "Eu (⊥ c)", "relative_intensity": 73, "raman_active": false, "kinetic_energy": "O 100%", "motion": "stretches Ta–O"}, {"frequency_cm-1": 645, "symmetry": "Eg", "relative_intensity": null, "raman_active": true, "kinetic_energy": "O 96%", "motion": "stretches Ta–O"}, {"frequency_cm-1": 645, "symmetry": "A2u (∥ c)", "relative_intensity": 60, "raman_active": false, "kinetic_energy": "O 97%", "motion": "stretches Ta–O"}, {"frequency_cm-1": 698, "symmetry": "Eu (⊥ c)", "relative_intensity": 51, "raman_active": false, "kinetic_energy": "O 97%", "motion": "stretches Ta–O and Mg–O"}, {"frequency_cm-1": 852, "symmetry": "A1g", "relative_intensity": null, "raman_active": true, "kinetic_energy": "O 97%", "motion": "stretches Ta–O"}, {"frequency_cm-1": 879, "symmetry": "A2u (∥ c)", "relative_intensity": 0, "raman_active": false, "kinetic_energy": "O 99%", "motion": "stretches Ta–O"}]}, "ground_state": {"method": "r²SCAN", "program": "dft", "energy_above_hull_meV_per_atom": 10, "magnetic_order": "none"}, "notes_on_the_results": {"notes": ["The Born charges, as means over directions and each element's atoms, are 2.55 for Sr, 2.66 for Mg, 6.31 for Ta and −2.55 for O.", "The lowest vibration at Γ, at 23i cm⁻¹, is too near zero to tell whether the crystal would distort.", "The remaining notes are on the crystal's structure and ground state.", "The crystal lies 10 meV per atom above another structure of this formula, one from our own calculations in space group P-3c1."]}, "run_times": {"this_property": ["r²SCAN DFPT Γ-point phonons, permittivity and Born charges with their ground state (15 atoms, 4×4×4 k-mesh, 4×4×4 k-mesh for the density and further k-points of its own for the field's response): 26 s on 16 vCPUs (AMD EPYC)."]}}